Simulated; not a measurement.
{"title": "CH₃F breaking the Si–O back bond of (*O)₂SiF₂, on α-quartz SiO₂(0001) with 9.7 F per nm²", "sort": "cleavage of a back bond", "process": "chemical etching, by neutral molecules or atoms in a vacuum, with no ions, light or solvent", "equation": "(*O)₂SiF₂ + CH₃F(g) → (*O)SiF₃ + *OCH₃", "notation": "A star marks an atom that is bound to the rest of the solid, a dot a dangling bond, and (g) one molecule or atom in the gas.", "surface": "α-quartz SiO₂(0001) with 9.7 F per nm².", "molecules": ["CH₃F, fluoromethane"], "series": [{"series": "A molecule breaks one of a surface atom's bonds (the proton's relay: none; the surface: α-quartz SiO₂(0001) with 9.7 F per nm²; the site: 1; the bond: to *O (a back bond); the atom's end groups: F₂; the atom's bonds to the solid: 2)", "what_changes": "the etchant", "here": "CH₃F"}, {"series": "A molecule breaks one of a surface atom's bonds (the etchant: CH₃F; the proton's relay: none; the atom's end groups: F₂; the atom's bonds to the solid: 2; the kind of bond: one to the solid)", "what_changes": "the surface and its site", "here": "α-quartz SiO₂(0001) with 9.7 F per nm²; site 1; (*O)₂SiF₂; bond to *O (a back bond)"}, {"series": "A molecule breaks one of a surface atom's bonds (the etchant: CH₃F; the proton's relay: none; the surface: α-quartz SiO₂(0001) with 9.7 F per nm²; the site: 1; the atom's end groups at first: F₂; the kind of bond: one to the solid; the earlier steps' gas: HF)", "what_changes": "the number of earlier steps on that atom", "here": "0, (*O)₂SiF₂, bond to *O (a back bond)"}], "method": {"slab": "The slab was cut from the bulk crystal, with five planes of Si. Its lowest layers are held at the bulk's places, and their cut bonds are capped with OH. Its top was annealed with the learned potential PET-MAD-S 1.6, and r²SCAN+rVV10 then chose among several forms. For this record DFT relaxed all but the 56 held atoms of the slab's 133 (Si₃₅H₁₄O₇₀F₁₄), in a periodic cell of 12.88 by 12.88 Å at 120° (1.44 nm²) that is 25 Å high. The cell's sides and the held atoms' places were set beforehand, with our DFT code, another plane-wave PAW code.", "dft": "Plane-wave PAW DFT in VASP 6.6.1, with a cutoff of 500 eV, the Γ point alone, Gaussian smearing of 0.01 eV and a dipole correction. Each gas is one molecule in a box, at the same cutoff. The PAW datasets are VASP's C_GW_new, F_GW_new, H_GW, O_GW_new and Si, whose projectors are applied in real space on slabs. Structures were converged on r²SCAN+rVV10's own forces, to 0.03 eV/Å unless a doubt says otherwise, by our optimiser, in which a learned potential only chooses the next point. Each energy is then a single point from a fresh start, with its total moment held at a whole number. Where a closed shell on a slab had orbitals that polarise easily, or a narrow gap, a start with opposed moments was tried too, and a triplet if that won, if the gap was narrow or, in r²SCAN+rVV10, if one atom had filled and empty levels close together. A molecule with a small gap was tried at other total moments. Other methods began from r²SCAN+rVV10's moments, and on a slab kept an open shell's total. The lowest state is given, and that search can miss a lower one. The values in HSE06-D3(BJ), rev-vdW-DF2 and RPBE are such single points on r²SCAN+rVV10's structures, and not those methods' own minima or saddles. RPBE has no dispersion term, so can put a state that dispersion binds, as it does a large adsorbed molecule, far too high. Short launches in RPBE start each run, seed its spins, and print the charges of r²SCAN+rVV10's orbitals, which they then hold still. Their energies and forces, of which VASP can warn, aren't used. HSE06's exact exchange is on VASP's coarser grid (PRECFOCK = Fast), which by an estimate puts about 1% of such cases off by 0.02 to 0.05 eV, or over 10% of a small value.", "search": "Paths were searched with the potential PET-MAD (PET-MAD-S 1.6, learned from r²SCAN without spin), with D3(BJ) added. From 2 choices of reacting atoms it relaxed 112 poses with the bonds half made, tried to climb from 16 of them to saddles, and drove the bonds from 10 other starts, and found 13 paths, repeats included. 5 of the lowest paths were then tried in DFT. The record gives one that runs downhill from the gas if there is one, and otherwise the lowest, preferring those without side reactions. Each saddle has a negative curvature in DFT, and was followed down on both sides. A lower path, or another reaction altogether, may exist. Any barrier between the gas and the path's start wasn't searched for in DFT. Beside those counts, a second search from 40 new starts, with another learned potential, offered DFT two further paths. The path that is given came from it. The lowest product was also sought by a second search, from new starts.", "clusters": "A value “on a cluster” is the slab's in HSE06-D3(BJ), plus the named method's less HSE06-D3(BJ)'s on CH7F3O2Si2, which is cut from each structure around the reacting atoms, with H on its 4 cut bonds. A gas is its own cluster. Those runs are PySCF's, all-electron and scalar-relativistic (X2C), with density fitting and no counterpoise correction. The functionals are in x2c-TZVPPall with added diffuse functions, and the VV10 and rVV10 terms are evaluated on densities that were converged without them. CCSD(T) is on restricted Hartree–Fock orbitals in x2c-TZVPPall, with a frozen core, and without the empty natural orbitals that MP2 and HSE06 hardly fill. MP2 adds those orbitals and the step to x2c-QZVPPall with diffuse functions, without extrapolating. Whatever the cluster leaves out, such as most of a molecule's binding by dispersion, stays the hybrid's. As a test of the cut, the change from r²SCAN+rVV10 to HSE06-D3(BJ) in the barrier differs by 0.03 eV between cluster and slab, or 1% of that value. In six steps of deposition, ωB97M-V's values on a cluster lay a mean 0.07 eV (6%) from its values on the whole slab in our DFT code, mostly binding more, and 0.19 eV (25%) for one adsorption.", "zero_point_terms": "They are harmonic, from the vibrations of 11 atoms at and around the reacting bonds, with all the others held. DFT's are from central differences of 0.03 Å, which soften the turning of an X–H, so that a free H₂'s or HF's reads up to about 200i cm⁻¹. "}, "known_errors": ["Where 17 saddles from the same search were set against experiments, mostly for small molecules on silicon and metals, r²SCAN+rVV10's energy from the gas was off by 0.38 eV on average (70% of their mean size), and too low in 16. Against seven measured activation energies of eliminations from silanes, halodisilanes and germanes in the gas, r²SCAN+rVV10 with zero-point terms was off by 0.18 eV on average (8%), and missed our mark on the changes between like reactions (0.28 eV off, or about 100% of their mean size). On those molecules ωB97M-V (7%) and CCSD(T) (5%) met our marks. The highest step of one atom's removal didn't predict the measured activation energies of eight whole etches of Si and SiO₂, and missed our mark. Three of those, all by halogens or their atoms, had a stage for which no path to a stable product was found, and the other five were off by 0.8 eV on average (about 80%). These checks, and any counts of repeated searches, are from calculations in our DFT code, another code. The quickest 26 of 28 steps that were searched afresh in both codes had the same sort of outcome, though in one a search found only a part of the path. Their r²SCAN+rVV10 barriers and other energies differed by a mean 0.018 eV (under 2%), and by at most 0.05 eV but for two reaction energies (0.13 and 0.28 eV), whose searches probably found different products. The other 2 weren't compared.", "In a random 44 steps with a whole barrier, a harder search from another seed moved that by a mean 0.04 eV (3%), and lowered no highest saddle by over 0.05 eV, but in two it found only a barrier 0.3 or 0.5 eV (5 or 48%) higher. Of eight with a partial or stray path, it lowered one by 1.05 eV (75% of those barriers' mean). Of 11 with no barrier, it gave a saddle in one. ", "Energies are electronic ones, extrapolated to no smearing, with no zero-point, thermal or entropy terms and no spin–orbit coupling. They hold for this slab and coverage, and the slab's size wasn't varied for this case."], "reacting_bonds": {"mechanism_searched": "The reacting Si atom gains F, and the O atom from which it parts gains CH₃.", "site_and_mechanism": "directly", "bonds_to_form": ["Si85–F138", "O78–C134"], "bonds_to_break": ["F138–C134", "Si85–O78"]}, "outcome": "One saddle was found on the path.", "values": [{"quantity": "barrier", "definition": "The energy of the saddle less that of the path's start.", "eV": {"r²SCAN+rVV10": 2.68, "CCSD(T) on a cluster": 3.03, "HSE06-D3(BJ)": 2.99, "rev-vdW-DF2": 2.64, "RPBE": 3.2, "ωB97M-V on a cluster": 2.91}, "agreement": "The slab's 3 methods with dispersion span 0.35 eV, or 13% of r²SCAN+rVV10's value.", "zero_point_term_to_add_eV": {"r²SCAN+rVV10": -0.03}}, {"quantity": "saddle's energy from the gas", "definition": "The energy of the saddle less that of the reactants apart. It's negative where the saddle lies below the gas's level.", "eV": {"r²SCAN+rVV10": 2.44, "CCSD(T) on a cluster": 2.85, "HSE06-D3(BJ)": 2.83, "rev-vdW-DF2": 2.46, "RPBE": 3.34, "ωB97M-V on a cluster": 2.71}, "agreement": "The slab's 3 methods with dispersion agree on the sign, and span 0.39 eV, or 16% of r²SCAN+rVV10's value. RPBE, without dispersion, has the same sign as r²SCAN+rVV10.", "zero_point_term_to_add_eV": {"r²SCAN+rVV10": 0.0}}, {"quantity": "reverse barrier", "definition": "The energy of the saddle less that of the path's end.", "eV": {"r²SCAN+rVV10": 2.08, "CCSD(T) on a cluster": 2.38, "HSE06-D3(BJ)": 2.29, "rev-vdW-DF2": 1.95, "RPBE": 2.13, "ωB97M-V on a cluster": 2.23}, "agreement": "The slab's 3 methods with dispersion span 0.34 eV, or 16% of r²SCAN+rVV10's value.", "zero_point_term_to_add_eV": {"r²SCAN+rVV10": -0.1}}, {"quantity": "largest rise", "definition": "Each method's own largest rise from one state to a later one, between the reactants and the products, among the states that it calculated. In r²SCAN+rVV10 it's from the path's start to the saddle.", "eV": {"r²SCAN+rVV10": 2.68, "CCSD(T) on a cluster": 3.03, "HSE06-D3(BJ)": 2.99, "rev-vdW-DF2": 2.64, "RPBE": 3.34, "ωB97M-V on a cluster": 2.91}, "agreement": "The slab's 3 methods with dispersion span 0.35 eV, or 13% of r²SCAN+rVV10's value.", "zero_point_term_to_add_eV": {"r²SCAN+rVV10": -0.03}}, {"quantity": "adsorption energy", "definition": "The energy of the path's start less that of the reactants apart. It's negative where the gas binds, before it reacts. Only places near the reacting sites were searched.", "eV": {"r²SCAN+rVV10": -0.25, "CCSD(T) on a cluster": -0.18, "HSE06-D3(BJ)": -0.16, "rev-vdW-DF2": -0.18, "RPBE": 0.14, "ωB97M-V on a cluster": -0.2}, "agreement": "The slab's 3 methods with dispersion agree on the sign, and span 0.09 eV, or 36% of r²SCAN+rVV10's value. RPBE, without dispersion, has the opposite sign to r²SCAN+rVV10.", "zero_point_term_to_add_eV": {"r²SCAN+rVV10": 0.04}}, {"quantity": "reaction energy", "definition": "The energy of the path's end less that of the reactants apart. It's negative where the step releases energy. The product is the minimum in which this path ends, and may not be the lowest.", "eV": {"r²SCAN+rVV10": 0.36, "CCSD(T) on a cluster": 0.47, "HSE06-D3(BJ)": 0.54, "rev-vdW-DF2": 0.51, "RPBE": 1.22, "ωB97M-V on a cluster": 0.48}, "agreement": "The slab's 3 methods with dispersion agree on the sign, and span 0.18 eV, or 50% of r²SCAN+rVV10's value. RPBE, without dispersion, has the same sign as r²SCAN+rVV10.", "zero_point_term_to_add_eV": {"r²SCAN+rVV10": 0.1}}, {"quantity": "reaction energy to the lowest product found", "definition": "The same equation's energy, to the lowest product of a separate search over sites and conformers, which a learned potential proposed and DFT relaxed. No path to that product was calculated. This case's series take this value. Its route or site: directly. In it O77 is bonded to C134 and Si70; Si85 is bonded to F120, F138, F133 and O78; C134 is bonded to H136, H135, H137 and O77; F138 is bonded to Si85.", "eV": {"r²SCAN+rVV10": 0.29, "HSE06-D3(BJ)": 0.43, "rev-vdW-DF2": 0.42, "RPBE": 1.08}, "agreement": "The slab's 3 methods with dispersion agree on the sign, and span 0.14 eV, or 48% of r²SCAN+rVV10's value. RPBE, without dispersion, has the same sign as r²SCAN+rVV10."}], "rate_constants": {"about": "log₁₀ of rates in s⁻¹ over one saddle at one site, by harmonic transition-state theory. Each takes its method's energies, and r²SCAN+rVV10's quantum vibrations of the atoms that the zero-point terms cover, with those under 50 cm⁻¹ raised to that. The spread is that of the methods with dispersion. It isn't the whole error, since tunnelling, other paths, anharmonic motion and the other atoms' entropy are left out. None is given where a barrier is too low for the theory, or from a molecule that the method binds by under 3kT. They haven't been checked against measurements, and aren't rates of growth or etching.", "tables": [{"of": "From the gas over the saddle. It's for a free site and an ideal gas at 1 Torr, and holds while adsorbed molecules mostly desorb again. None is given where they would mostly fill the site.", "rates": [{"celsius": 25, "log10_per_second": {"r²SCAN+rVV10": -40.3, "CCSD(T) on a cluster": -47.3, "HSE06-D3(BJ)": -46.8, "rev-vdW-DF2": -40.7, "RPBE": -55.5, "ωB97M-V on a cluster": -44.9}, "spread_in_decades": 7.0}, {"celsius": 250, "log10_per_second": {"r²SCAN+rVV10": -22.4, "CCSD(T) on a cluster": -26.4, "HSE06-D3(BJ)": -26.2, "rev-vdW-DF2": -22.7, "RPBE": -31.1, "ωB97M-V on a cluster": -25.1}, "spread_in_decades": 4.0}, {"celsius": 600, "log10_per_second": {"r²SCAN+rVV10": -12.7, "CCSD(T) on a cluster": -15.1, "HSE06-D3(BJ)": -15.0, "rev-vdW-DF2": -12.8, "RPBE": -17.9, "ωB97M-V on a cluster": -14.3}, "spread_in_decades": 2.4}]}, {"of": "From the path's start over the saddle. The molecule can desorb instead, so this doesn't rank gases by how readily they react.", "rates": [{"celsius": 25, "log10_per_second": {"r²SCAN+rVV10": -33.8, "CCSD(T) on a cluster": -39.7, "HSE06-D3(BJ)": -38.9, "rev-vdW-DF2": -33.0, "RPBE": null, "ωB97M-V on a cluster": -37.5}, "spread_in_decades": 6.7}, {"celsius": 250, "log10_per_second": {"r²SCAN+rVV10": -14.7, "CCSD(T) on a cluster": -18.0, "HSE06-D3(BJ)": null, "rev-vdW-DF2": -14.2, "RPBE": null, "ωB97M-V on a cluster": -16.8}}]}, {"of": "Backwards from the path's end over the saddle.", "rates": [{"celsius": 25, "log10_per_second": {"r²SCAN+rVV10": -21.1, "CCSD(T) on a cluster": -26.1, "HSE06-D3(BJ)": -24.6, "rev-vdW-DF2": -18.9, "RPBE": -21.8, "ωB97M-V on a cluster": -23.6}, "spread_in_decades": 7.2}, {"celsius": 250, "log10_per_second": {"r²SCAN+rVV10": -6.5, "CCSD(T) on a cluster": -9.4, "HSE06-D3(BJ)": -8.6, "rev-vdW-DF2": -5.3, "RPBE": -7.0, "ωB97M-V on a cluster": -8.0}, "spread_in_decades": 4.1}, {"celsius": 600, "log10_per_second": {"r²SCAN+rVV10": 1.3, "CCSD(T) on a cluster": -0.4, "HSE06-D3(BJ)": 0.1, "rev-vdW-DF2": 2.0, "RPBE": 1.0, "ωB97M-V on a cluster": 0.4}, "spread_in_decades": 2.4}]}]}, "states": {"about": "All of these are r²SCAN+rVV10's, unless a key names another method. An atom's number is its place in the cell, and a bonded neighbour is any atom within about 1.3 times the sum of the covalent radii, which at a saddle can be a mere contact. Energies count from the surface before the step, with any arriving gas far away. An imaginary wavenumber is from DFT's curvature along a direction that the optimiser's model gave, so its size is roughly a lower limit. Stiff vibrations are the harmonic ones above 1300 cm⁻¹, of the atoms around the reacting bonds alone. A slab's gap and edges are those of the whole thin slab at its k-points, surface states and underside included, so they aren't the material's own. Where a molecule has no bound empty level, its LUMO is a state of its box. The dipole is the whole cell's, and is positive where its positive end is on top. Bader's charges are from VASP's smooth valence density, in basins that critic2 found, and in tests lay up to 0.23 e from those of our DFT code (about 6% of Si's, and 10% of H's). ", "in_order": [{"state": "the surface before the step", "is": "a minimum", "lengths_Å": {"Si85–O78": 1.6}, "bonded_neighbours_Å": {"O78": "Si85 1.60, Si66 1.61", "Si85": "F120 1.56, F133 1.57, O78 1.60, O77 1.61"}, "bader_charges_e": {"O78": -1.62, "Si85": 3.27}, "gap_eV": {"r²SCAN+rVV10": 6.57, "HSE06-D3(BJ)": 7.75}, "band_edges_from_the_vacuum_eV": {"r²SCAN+rVV10": {"highest_filled": -9.36, "lowest_empty": -2.79}, "HSE06-D3(BJ)": {"highest_filled": -10.33, "lowest_empty": -2.58}}, "dipole_e_Å": -0.83, "angles_deg": {"Si85–O78–Si66": 142}}, {"state": "the arriving gas", "is": "a molecule of CH₃F", "lengths_Å": {"F138–C134": 1.39}, "stiff_vibrations_per_cm": [1467, 1481, 1483, 3018, 3108, 3110], "bonded_neighbours_Å": {"C134": "H137 1.09, H135 1.09, H136 1.09, F138 1.39", "F138": "C134 1.39"}, "bader_charges_e": {"C134": 0.56, "F138": -0.67}, "homo_lumo_gap_eV": {"r²SCAN+rVV10": 8.3, "HSE06-D3(BJ)": 9.04}}, {"state": "the path's start", "is": "a minimum", "energy_eV": -0.25, "lengths_Å": {"Si85–F138": 2.8, "O78–C134": 3.56, "F138–C134": 1.4, "Si85–O78": 1.6}, "stiff_vibrations_per_cm": [1465, 1478, 1483, 3030, 3126, 3133], "bonded_neighbours_Å": {"O78": "Si85 1.60, Si66 1.61", "Si85": "F120 1.57, F133 1.57, O78 1.60, O77 1.62", "C134": "H136 1.09, H135 1.09, H137 1.09, F138 1.40", "F138": "C134 1.40"}, "bader_charges_e": {"O78": -1.62, "Si85": 3.28, "C134": 0.52, "F138": -0.67, "sum over the atoms from the gas": 0.01}, "gap_eV": {"r²SCAN+rVV10": 6.19, "HSE06-D3(BJ)": 7.43}, "dipole_e_Å": -0.6}, {"state": "the saddle", "is": "a saddle", "energy_eV": 2.44, "lengths_Å": {"Si85–F138": 1.71, "O78–C134": 2.18, "F138–C134": 2.14, "Si85–O78": 1.72}, "angles_deg": {"C134–F138–Si85": 96, "O78–Si85–F138": 84, "F138–C134–O78": 64, "Si85–O78–C134": 94}, "imaginary_wavenumber_per_cm": 437, "stiff_vibrations_per_cm": [1414, 1457, 3125, 3300, 3344], "bonded_neighbours_Å": {"O78": "Si66 1.64, Si85 1.72", "Si85": "F120 1.60, F133 1.62, F138 1.71, O77 1.70, O78 1.72", "C134": "H137 1.07, H136 1.08, H135 1.08", "F138": "Si85 1.71"}, "bader_charges_e": {"O78": -1.5, "Si85": 3.29, "C134": 0.0, "F138": -0.77, "sum over the atoms from the gas": -0.1}, "gap_eV": {"r²SCAN+rVV10": 3.24, "HSE06-D3(BJ)": 4.56}, "dipole_e_Å": -0.39}, {"state": "the path's end", "is": "a minimum", "energy_eV": 0.36, "lengths_Å": {"Si85–F138": 1.57, "O78–C134": 1.45, "F138–C134": 2.9, "Si85–O78": 2.9}, "stiff_vibrations_per_cm": [1479, 1487, 1548, 3090, 3192, 3206], "bonded_neighbours_Å": {"O78": "C134 1.45, Si66 1.62", "Si85": "F120 1.56, F133 1.57, F138 1.57, O77 1.61", "C134": "H136 1.08, H135 1.08, H137 1.09, O78 1.45", "F138": "Si85 1.57"}, "bader_charges_e": {"O78": -1.39, "Si85": 3.28, "C134": 0.45, "F138": -0.84, "sum over the atoms from the gas": -0.22}, "gap_eV": {"r²SCAN+rVV10": 5.72, "HSE06-D3(BJ)": 6.83}, "dipole_e_Å": -0.68}]}, "structures": {"about": "Positions in Å of the reacting groups and the atoms that hold them, with the vacuum along +z. The minima and saddles are r²SCAN+rVV10's. The slab is periodic in its plane, so two bonded atoms may be printed a cell apart.", "the path's start": "Si66 -2.34 12.10 12.50; O77 -5.03 10.09 13.05; O78 -2.73 11.11 13.71; Si85 -3.95 10.22 14.25; F120 -4.69 10.88 15.47; F133 -3.45 8.79 14.64; C134 -2.11 11.54 17.19; H135 -1.06 11.81 17.23; H136 -2.51 11.37 18.20; H137 -2.69 12.32 16.69; F138 -2.24 10.36 16.46", "the saddle": "Si66 -2.37 12.04 12.60; O77 -4.90 10.10 13.01; O78 -2.82 11.12 13.88; Si85 -3.93 9.91 14.39; F120 -5.01 10.49 15.42; F133 -3.80 8.32 14.17; C134 -2.33 11.76 15.90; H135 -1.33 11.35 15.97; H136 -3.04 11.50 16.66; H137 -2.51 12.68 15.38; F138 -2.81 9.69 15.66", "the path's end": "Si66 -2.26 12.10 12.60; O77 -5.26 9.87 13.42; O78 -2.62 11.14 13.85; Si85 -4.88 9.71 14.98; F120 -4.78 11.11 15.66; F133 -5.93 8.92 15.83; C134 -2.10 11.36 15.18; H135 -1.02 11.33 15.18; H136 -2.41 10.53 15.81; H137 -2.48 12.29 15.59; F138 -3.56 8.85 15.10"}, "notes_on_the_results": {"doubts": ["Its highest filled level lies at its back."]}, "run_times": ["search for the lowest product with the learned potential PET-MAD and D3(BJ) (138 atoms): 1,023 s on 16 vCPUs (AMD EPYC).", "search for the step's paths with the learned potential PET-MAD and D3(BJ) (138 atoms): 6,197 s on 16 vCPUs (AMD EPYC).", "starts for a second search with the learned potential PET-MAD and D3(BJ) (138 atoms): 489 s on 8 vCPUs (AMD EPYC).", "searches for saddles and their ends with a learned potential, and not DFT (138 atoms): 67 s on one shared H100.", "single points on a second search's paths with the learned potential PET-MAD and D3(BJ) (138 atoms): 62 s on 4 vCPUs (AMD EPYC).", "first guesses at the step's saddles with the learned potential PET-MAD and D3(BJ) (138 atoms): 624 s on 16 vCPUs (AMD EPYC).", "relaxations with a learned potential, and not DFT (138 atoms): 54 s on one shared H100.", "checks of the proposed structures with the learned potential PET-MAD and D3(BJ) (138 atoms): 29 s on 8 vCPUs (AMD EPYC).", "single points of a molecule or a capped cluster in HSE06-D3(BJ), ωB97M-V, r²SCAN+rVV10, in a triple-zeta basis, in PySCF, 5 runs (5 to 15 atoms): 17 to 109 s each on 8 vCPUs (AMD EPYC, Intel Xeon).", "CCSD(T) of a molecule or a capped cluster in a triple-zeta basis, with MP2 in a quadruple-zeta one, in PySCF, 2 runs (5 to 10 atoms): 13 to 114 s each on 8 vCPUs (AMD EPYC).", "CCSD(T) of a molecule or a capped cluster in a triple-zeta basis, with MP2 in a quadruple-zeta one, in PySCF, 3 runs (15 atoms): 388 to 448 s each on 16 vCPUs (AMD EPYC, Intel Xeon)."]}